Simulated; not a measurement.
{"material": "amorphous SiO₂/largely crystalline HfO₂ with an oxide layer of 75% Li and 25% Mo", "family": "dipole layers between amorphous silica and largely crystalline hafnia", "design": {"dopant": "Mo", "codopant": "Li", "share": 75}, "added_cations_1e14_per_cm2": {"Li": 5.44, "Mo": 1.81}, "method": "Learned potentials made this structure. NEP89 quenched the two films, and PET-MAD relaxed them, and then, with every mass set to 25 u, melted the middle of the stack at 5000 K, held it at 3200 K for 4.5 ps, cooled it to 1400 K in 9 ps and then to 100 K, and relaxed it. r²SCAN at 500 eV (PAW, Γ point, dipole correction) then relaxed it for up to 12 steps, towards 0.12 eV/Å. Atoms tagged 0 stayed where the potentials put them, and those tagged 2 moved as one body. The undoped stacks' and crystalline oxides' values were calculated beforehand in the DFT code, with the same PAW files. A threshold shift is the vacuum step of a blank, which is the same stack with a layer of HfO₂, less this stack's.", "check_against_measurements": "This method missed its check: for six elements, differences between mean shifts were 0.32 V off, where 0.25 was allowed and predicting no change gives 0.44. That supports a large change's direction, and not its size. The other quantities are unchecked. No measured shift was compared for Li. No measured shift was compared for Mo.", "limits": "There is no silicon channel, gate metal or fixed charge, and the layer was put at the interface by hand. The potentials have no explicit long-range electrostatics. PET-MAD's energies favour large dipoles more than r²SCAN's do, so it probably exaggerates differences between layers. The slab's free faces can set its gap. The melt's height is fixed by an assumed volume for each oxide, which the added thickness mostly repeats.", "note": "This is one small glass. Its step scatters from glass to glass by 0.6 to 1.2 V, depending on the layer, so only the mean of many is a prediction. A state's shares are as the DFT code divides it among the atoms, and another division would give other shares.", "zero_of_the_shifts": "The blank only adds HfO₂ to HfO₂, which should shift nothing, yet its vacuum step lies 0.26 ± 0.05 V from that of the stack with no layer, for an unknown cause. So the zero of these shifts is unsure by about that much, and those from the blank were mostly more negative than the measured ones.", "threshold_shift_of_all_cells_V": {"mean": -0.818, "standard_error": 0.082, "cells": 128, "mean_from_the_stack_with_no_layer": -0.553}, "r2SCAN": {"vacuum_step_hafnia_less_silica_eV": -0.506, "slab_gap_eV": 2.689, "highest_filled_state_shares": {"O": 0.94, "Si": 0.0, "Hf": 0.04, "Li": 0.01, "Mo": 0.01}, "lowest_empty_state_shares": {"O": 0.4, "Si": 0.01, "Hf": 0.04, "Li": 0.01, "Mo": 0.55}, "threshold_shift_V": -0.883, "largest_force_left_eV_per_angstrom": 0.089, "dopants": {"Li": {"effective_coordination_number": 3.06, "oxygen_bond_angstrom": 1.968, "share_of_its_oxygens_on_Si": 0.36, "share_of_its_oxygens_on_Hf": 0.57}, "Mo": {"effective_coordination_number": 4.23, "oxygen_bond_angstrom": 1.806, "share_of_its_oxygens_on_Si": 0.11, "share_of_its_oxygens_on_Hf": 0.67}}, "Si_O_Si_bridges": 44, "oxygens_on_one_Si": 8, "O_O_bonds": 0}, "structure_from_the_learned_potentials": {"cell_angstrom": [10.5, 10.5, 28.0], "elements": "O O O Si O O Si Si O O O O O O Si O O Si Si O O O Si O O Si Si Si Si O O O Si Si O O O O O O O O O Si O Si O O O O O O Si Si Si O Si O Si O Si O O Si O Si Si O O O O O O O Hf O O O Hf O O O Hf O O O O Hf Hf Hf O Hf Hf Hf O Hf Hf O Hf O Hf Hf O O O Hf Hf O O O O O Hf O O O Hf O O O Hf Hf O Hf O Hf Hf O O O O O O O O O Hf O O O O O O O O O Li O Li Mo O Li Li Li Mo Li O O O O O", "tags": "00101011101100111000011000001111010101111000110011001100011111110000110021212221121112122211212111211121221221111212221222212111111222112222121211111111111111111", "positions_angstrom": [[1.993, 1.491, 8.729], [4.124, 2.274, 7.333], [2.462, 9.633, 11.978], [9.264, 4.665, 5.808], [8.639, 8.385, 9.991], [5.684, 2.677, 5.301], [4.724, 9.822, 9.352], [3.547, 4.234, 12.298], [7.978, 0.497, 10.042], [8.797, 4.752, 7.363], [8.072, 7.19, 12.256], [1.058, 5.761, 9.555], [2.145, 7.383, 7.793], [10.11, 0.345, 8.485], [6.256, 4.294, 10.869], [10.409, 6.681, 11.576], [3.695, 3.261, 9.595], [0.971, 0.713, 7.722], [4.201, 2.12, 5.727], [4.209, 0.537, 5.365], [8.827, 8.846, 5.818], [3.608, 2.576, 11.976], [7.696, 9.566, 9.363], [0.707, 1.694, 6.439], [6.186, 9.282, 5.797], [2.077, 8.446, 6.56], [9.853, 7.606, 6.128], [4.667, 9.713, 6.185], [4.457, 2.235, 10.623], [3.301, 8.142, 14.134], [5.994, 2.683, 10.818], [6.84, 4.623, 9.335], [0.854, 7.152, 8.757], [9.335, 1.339, 9.757], [7.365, 2.613, 7.432], [4.798, 4.881, 11.396], [4.688, 10.034, 7.774], [3.601, 8.784, 9.771], [2.527, 7.077, 11.425], [1.009, 8.408, 9.853], [4.923, 10.013, 13.041], [10.065, 7.369, 7.754], [2.804, 2.816, 5.154], [7.881, 3.848, 8.35], [4.467, 0.711, 10.16], [9.34, 0.254, 12.575], [1.689, 9.894, 7.165], [1.978, 3.761, 7.431], [9.329, 5.219, 13.733], [7.404, 4.671, 11.912], [3.549, 8.567, 5.885], [7.71, 10.076, 7.821], [3.439, 9.592, 13.389], [1.341, 6.013, 11.155], [2.926, 2.761, 8.3], [8.186, 3.61, 5.135], [1.425, 3.113, 6.045], [6.164, 9.232, 9.826], [9.286, 7.909, 11.459], [9.847, 9.221, 12.183], [8.05, 5.718, 12.972], [10.0, 1.212, 11.276], [7.779, 0.308, 12.797], [2.375, 8.56, 10.783], [9.304, 6.249, 5.392], [7.235, 2.443, 5.81], [7.643, 9.903, 6.211], [7.726, 0.898, 5.519], [8.962, 2.881, 9.301], [1.975, 4.681, 11.86], [0.268, 4.088, 5.475], [0.856, 7.983, 5.576], [8.222, 4.918, 22.812], [2.6, 0.187, 14.251], [1.678, 3.165, 22.436], [4.367, 10.211, 17.424], [8.22, 1.419, 22.808], [0.206, 10.166, 21.051], [9.592, 8.415, 21.338], [6.855, 1.093, 18.421], [4.154, 1.43, 19.208], [0.204, 3.167, 21.049], [2.366, 7.106, 15.504], [8.671, 3.034, 17.291], [1.384, 10.368, 16.965], [2.929, 10.173, 20.853], [3.335, 4.443, 16.945], [1.678, 10.166, 22.439], [1.678, 6.665, 22.432], [6.929, 6.666, 22.44], [3.656, 2.031, 16.421], [0.074, 2.982, 18.329], [4.344, 8.418, 21.335], [2.678, 10.453, 18.673], [2.972, 8.418, 22.805], [7.795, 9.846, 18.781], [8.558, 6.519, 18.662], [9.326, 8.45, 19.24], [6.925, 3.165, 22.437], [5.4, 6.848, 16.395], [7.441, 3.265, 18.751], [2.54, 3.768, 15.335], [0.53, 1.417, 22.865], [6.912, 8.02, 18.459], [2.973, 4.915, 22.803], [9.592, 1.416, 21.337], [1.082, 1.025, 15.205], [5.781, 8.42, 22.865], [5.454, 3.165, 21.047], [1.546, 2.587, 13.981], [3.048, 6.98, 17.394], [3.779, 4.435, 13.854], [3.294, 3.33, 18.6], [2.931, 6.668, 20.849], [10.116, 0.612, 13.973], [5.457, 6.668, 21.05], [4.34, 1.415, 21.337], [0.531, 4.919, 22.862], [1.559, 8.693, 18.933], [8.18, 10.166, 20.854], [6.928, 10.166, 22.437], [9.59, 4.916, 21.337], [8.223, 8.416, 22.81], [5.164, 6.757, 18.46], [0.532, 8.413, 22.863], [1.897, 6.516, 18.939], [0.123, 8.822, 17.47], [1.503, 4.497, 18.866], [9.315, 4.682, 19.222], [5.513, 3.087, 17.905], [0.105, 6.715, 17.996], [8.179, 6.666, 20.854], [0.207, 6.666, 21.043], [5.78, 4.916, 22.862], [9.467, 1.562, 19.277], [4.131, 5.156, 19.284], [4.343, 4.916, 21.333], [5.778, 1.416, 22.863], [2.926, 3.162, 20.85], [2.971, 1.418, 22.813], [8.412, 6.719, 16.494], [8.176, 3.17, 20.853], [4.294, 8.281, 19.306], [5.459, 10.167, 21.044], [1.749, 1.803, 18.768], [6.854, 5.338, 18.606], [8.192, 1.269, 16.561], [0.865, 2.726, 16.439], [6.294, 10.353, 11.823], [6.928, 7.124, 15.55], [6.858, 6.007, 14.13], [6.462, 10.464, 14.148], [10.11, 6.122, 15.249], [0.319, 4.114, 13.528], [5.176, 1.324, 17.147], [2.159, 1.408, 12.626], [7.022, 8.738, 15.044], [8.958, 9.991, 17.188], [6.289, 1.065, 15.826], [0.663, 8.0, 15.702], [1.45, 5.429, 14.985]]}, "structure_after_r2SCAN": {"cell_angstrom": [10.5, 10.5, 28.0], "elements": "O O O Si O O Si Si O O O O O O Si O O Si Si O O O Si O O Si Si Si Si O O O Si Si O O O O O O O O O Si O Si O O O O O O Si Si Si O Si O Si O Si O O Si O Si Si O O O O O O O Hf O O O Hf O O O Hf O O O O Hf Hf Hf O Hf Hf Hf O Hf Hf O Hf O Hf Hf O O O Hf Hf O O O O O Hf O O O Hf O O O Hf Hf O Hf O Hf Hf O O O O O O O O O Hf O O O O O O O O O Li O Li Mo O Li Li Li Mo Li O O O O O", "tags": "00101011101100111000011000001111010101111000110011001100011111110000110021212221121112122211212111211121221221111212221222212111111222112222121211111111111111111", "positions_angstrom": [[1.993, 1.491, 8.729], [4.124, 2.274, 7.333], [2.319, 9.843, 11.857], [9.264, 4.665, 5.808], [8.622, 8.433, 9.977], [5.684, 2.677, 5.301], [4.7, 9.87, 9.361], [3.504, 4.357, 12.241], [7.955, 0.547, 10.009], [8.797, 4.752, 7.363], [7.932, 7.347, 12.224], [1.0, 5.803, 9.599], [2.145, 7.383, 7.793], [10.11, 0.345, 8.485], [6.214, 4.364, 10.844], [10.325, 6.762, 11.611], [3.688, 3.292, 9.579], [0.971, 0.713, 7.722], [4.201, 2.12, 5.727], [4.209, 0.537, 5.365], [8.827, 8.846, 5.818], [3.552, 2.69, 11.966], [7.669, 9.603, 9.366], [0.707, 1.694, 6.439], [6.186, 9.282, 5.797], [2.077, 8.446, 6.56], [9.853, 7.606, 6.128], [4.667, 9.713, 6.185], [4.429, 2.291, 10.649], [3.104, 8.563, 14.097], [5.963, 2.75, 10.86], [6.828, 4.629, 9.311], [0.854, 7.152, 8.757], [9.328, 1.358, 9.729], [7.365, 2.613, 7.432], [4.753, 4.972, 11.32], [4.688, 10.034, 7.774], [3.575, 8.838, 9.79], [2.428, 7.219, 11.48], [0.98, 8.45, 9.802], [4.752, 10.365, 12.902], [10.065, 7.369, 7.754], [2.804, 2.816, 5.154], [7.881, 3.848, 8.35], [4.466, 0.784, 10.123], [9.251, 0.372, 12.543], [1.689, 9.894, 7.165], [1.978, 3.761, 7.431], [8.979, 5.478, 13.893], [7.332, 4.809, 11.891], [3.549, 8.567, 5.885], [7.71, 10.076, 7.821], [3.266, 9.963, 13.274], [1.275, 6.12, 11.193], [2.926, 2.761, 8.3], [8.186, 3.61, 5.135], [1.425, 3.113, 6.045], [6.139, 9.287, 9.842], [9.209, 7.994, 11.477], [9.743, 9.321, 12.194], [7.774, 5.919, 12.996], [9.982, 1.266, 11.24], [7.689, 0.481, 12.735], [2.305, 8.672, 10.765], [9.304, 6.249, 5.392], [7.235, 2.443, 5.81], [7.643, 9.903, 6.211], [7.726, 0.898, 5.519], [8.972, 2.905, 9.283], [1.961, 4.78, 11.778], [0.268, 4.088, 5.475], [0.856, 7.983, 5.576], [7.689, 5.417, 22.651], [2.41, 0.597, 14.059], [1.144, 3.664, 22.275], [3.916, 10.684, 17.259], [7.686, 1.918, 22.647], [-0.327, 10.665, 20.89], [9.059, 8.914, 21.176], [6.388, 1.566, 18.256], [3.683, 1.905, 19.035], [-0.329, 3.666, 20.888], [2.024, 7.548, 15.37], [8.197, 3.541, 17.087], [0.999, 10.77, 16.827], [2.396, 10.672, 20.692], [2.88, 4.916, 16.815], [1.145, 10.665, 22.277], [1.145, 7.164, 22.271], [6.396, 7.165, 22.279], [3.176, 2.44, 16.176], [-0.386, 3.45, 18.115], [3.811, 8.917, 21.173], [2.235, 10.877, 18.534], [2.439, 8.917, 22.643], [7.311, 10.312, 18.6], [8.032, 6.992, 18.506], [8.828, 8.93, 19.072], [6.392, 3.664, 22.276], [4.912, 7.231, 16.221], [6.991, 3.729, 18.57], [2.276, 4.19, 15.151], [-0.004, 1.916, 22.703], [6.398, 8.514, 18.294], [2.439, 5.414, 22.642], [9.059, 1.915, 21.176], [0.921, 1.433, 15.099], [5.248, 8.919, 22.704], [4.921, 3.664, 20.885], [1.272, 2.984, 13.827], [2.583, 7.437, 17.29], [3.698, 4.635, 13.788], [2.806, 3.806, 18.452], [2.398, 7.167, 20.687], [10.008, 0.811, 13.915], [4.924, 7.167, 20.889], [3.806, 1.914, 21.176], [-0.002, 5.418, 22.701], [1.045, 9.138, 18.793], [7.647, 10.666, 20.692], [6.394, 10.665, 22.276], [9.057, 5.416, 21.176], [7.689, 8.915, 22.649], [4.644, 7.251, 18.3], [-0.002, 8.912, 22.702], [1.37, 6.986, 18.796], [-0.343, 9.27, 17.291], [0.994, 4.96, 18.677], [8.792, 5.163, 19.053], [5.027, 3.544, 17.702], [-0.409, 7.177, 17.814], [7.646, 7.165, 20.693], [-0.326, 7.165, 20.882], [5.247, 5.415, 22.7], [8.929, 2.109, 19.104], [3.608, 5.646, 19.134], [3.81, 5.415, 21.171], [5.245, 1.915, 22.702], [2.392, 3.661, 20.688], [2.438, 1.917, 22.651], [7.899, 7.13, 16.35], [7.643, 3.669, 20.692], [3.778, 8.807, 19.141], [4.925, 10.666, 20.883], [1.268, 2.247, 18.588], [6.336, 5.821, 18.441], [7.763, 1.762, 16.39], [0.453, 3.176, 16.245], [6.221, 10.49, 11.762], [6.441, 7.435, 15.352], [6.447, 6.258, 13.962], [6.239, 10.846, 14.052], [9.809, 6.497, 15.266], [-0.114, 4.349, 13.653], [4.725, 1.791, 16.978], [1.869, 1.771, 12.495], [6.558, 9.028, 14.797], [8.494, 10.453, 17.023], [5.855, 1.52, 15.671], [0.307, 8.401, 15.574], [1.217, 5.872, 14.722]]}, "run_times": ["melt and quench of 2 cells with the learned potential PET-MAD, 64 runs (161 atoms): 2,026 to 5,312 s each on 4 vCPUs (AMD EPYC, Intel Xeon).", "r²SCAN relaxation, 128 runs (161 atoms): 101 to 1,311 s each on 16 vCPUs (AMD EPYC, Intel Xeon).", "HSE06 single point, 4 runs (161 atoms): 416 to 1,036 s each on 16 vCPUs (AMD EPYC, Intel Xeon)."]}